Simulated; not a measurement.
{"formula": "Cm4VO4Se4", "space_group": "C2/m", "property": "refractive index and optical absorption", "method": {"name": "r²SCAN by independent particles, moved to HSE06's gap, without excitons, local fields, phonons or spin–orbit coupling", "program": "dft", "known_error": "We have no test on magnets, and in our tests on 54 other crystals with direct gaps over 1.2 eV, it missed the refractive index measured below the gap by 3% on average."}, "notes": ["Spin–orbit coupling, which is left out, narrows the band gap by an estimated 0.10 eV, and may move the onsets by as much.", "HSE06 can hold up moments and open a false gap in a compound that is really a metal, as many with one d electron or a mixed valence are.", "The onsets share the error of HSE06's gap. We have no test on such magnets, and in our tests on four magnetic dioxides of actinides HSE06 missed the measured gap by 0.3 eV on average.", "The remaining notes are on the crystal's structure and ground state.", "Nearly all the compounds of Cm from which the hull is built are copies of like elements' compounds, so a missing competing phase is likelier than usual.", "With spin–orbit coupling a gap in r²SCAN is usually too narrow, so it needn't be nearer the real one than the gap without.", "r²SCAN can choose the wrong magnetic order, or give one to a crystal that really has none."], "caution": "Some of these results are doubtful; see the notes after them.", "structure": {"cell": {"a": 16.139, "b": 3.817, "c": 9.655, "beta": 118.33}, "sites": [["Cm", "4i", 0.2232, 0, 0.3193], ["Cm", "4i", 0.4764, 0, 0.6701], ["V", "2a", 0, 0, 0], ["O", "4i", 0.0498, 0, 0.2146], ["O", "4i", 0.3179, 0, 0.591], ["Se", "4i", 0.1161, 0, 0.6318], ["Se", "4i", 0.3833, 0, 0.9836]], "relaxed_in": "r²SCAN", "starting_structure": "a guess, made by putting other elements into another crystal's structure, with its cell estimated from like compounds, by learned potentials and a fit to DFT's volumes"}, "values": {"refractive_index_at_long_wavelengths": 2.65, "electronic_permittivity": 7.03, "refractive_index_at_589_nm": 2.81, "refractive_index_at_589_nm_by_polarisation": {"at 7° from c": 2.43, "nearly perpendicular to the bc plane": 2.96, "along b": 3.05}, "birefringence_at_long_wavelengths": 0.187, "birefringence_at_589_nm": 0.62, "abbe_number": null, "onset_of_direct_absorption_at_1_per_μm_eV": 1.91, "onset_above_band_gap_eV": 0.07, "onset_of_direct_absorption_at_10_per_μm_eV": 2.01, "direct_absorption_at_589_nm_per_μm": 7.4, "efficiency_of_an_ideal_solar_cell_0.5_μm_thick_by_direct_absorption_percent": 24.1}, "ground_state": {"method": "r²SCAN", "program": "dft", "energy_above_hull_meV_per_atom": 0, "magnetic_order": "antiferromagnetic"}, "notes_on_the_results": {"notes": ["Every transition is moved up by 0.93 eV, which makes the least direct gap 1.84 eV, as in HSE06. That is also its band gap.", "The transition across r²SCAN's least direct gap is forbidden or nearly so: its Kane energy 2|p|²/m is under 0.01 eV. The first transition at that point whose mean Kane energy is 1 eV or more lies 0.95 eV higher.", "The polarisations' onsets lie close together: their spread, from where one reaches 1 per μm to where all do, is 0.05 eV.", "Up to 9 eV, the mean ε₂, smoothed by 0.1 eV, has peaks of 2.0 at 2.1 eV, 5.9 at 4.1 eV and 7.2 at 6.9 eV.", "Light of 589 nm lies above the direct gap, so the index there is the real part of a complex one, which we haven't tested and which can change fast with the wavelength. The mean index doesn't rise from 656 nm to 486, where it is 3.08 and 3.01, so it has no Abbe number.", "Sunlight (AM1.5G) offers 18.7 mA/cm² above the band gap of 1.84 eV, of which a film 500 nm thick on a mirror, with no reflection at its front, absorbs 17.0. With only the radiative loss of a perfect absorber with that gap, a film's efficiency would be 24.1%. That is as uncertain as the absorption near the edge.", "The shift exceeds the gap that it corrects, so the strength of the absorption near the edge is uncertain. Where that absorption is strong, the index is uncertain too, even at long wavelengths. In a magnet one shift for all transitions is crude, and those within an ion's own shell, which colour many such crystals, are missing. If p, d or f levels of Cm form a band edge, spin–orbit coupling mixes them, which can brighten a weak or forbidden transition, though not one that parity forbids. r²SCAN misplaces the f levels of Cm, so the transitions from or to them are unreliable.", "The remaining notes are on the crystal's structure and ground state.", "The ground state's band edges weren't searched for again with spin–orbit coupling, so its gap with that may be too wide.", "Without a U, the gap in r²SCAN of a compound with moments on an open d shell can be several times too narrow."]}, "run_times": {"this_property": ["HSE06 single point with band energies (26 atoms, 18 k-points, bands at 9 k-points, spin-polarised): 21 min on 32 vCPUs (Intel Xeon).", "r²SCAN single point with independent-particle optics, 2 runs (26 atoms, 80 k-points, spin-polarised): 3.8 min (1 k-point for the optics, 143 empty bands) and 3.4 h (207 empty bands, k·p interpolation between the k-points) on 16 vCPUs (Intel Xeon).", "Together these used 67 vCPU-hours."]}}